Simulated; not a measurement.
{"formula": "Cu15Au4Ge", "space_group": "P4/mmm", "property": "relaxed structure and formation energy", "method": {"name": "r²SCAN", "program": "dft", "known_error": "On alloys and other crystals with few anions or none in our tests, it missed measured formation enthalpies by 0.05 eV per atom and volumes by 1.5% on average. Its competing phases and elements may have used any of our builds. Put on one zero, their energies agreed within 0.13 meV per atom in nine of ten, but about one magnetic run in fifty ended in another state."}, "notes": ["A learned potential took the relaxation's first steps, and DFT finished it. No distortion of lower symmetry was looked for, except any that an order of spins or orbitals brings, so the crystal may be unstable against one.", "The values with spin–orbit coupling rest on a further run, with no atom moved. All the others leave it out.", "The hull is built from a list of measured and predicted phases of these elements, in the same method. Most of those were relaxed by a learned potential and then loosely by DFT, which in a few left the potential's cell as it was.", "In our tests the cohesive energies of 22 transition metals missed by 0.4 eV per atom on average, and a compound carries its elements' errors in proportion.", "The states at the Fermi level are averaged over about 0.1 eV.", "A label such as Cu1 counts that element's sites, in the structure's order.", "The formation energy is relative to fcc Cu, fcc Au and diamond Ge.", "Our list of phases has no other structure of this formula, so none was compared."], "values": {"formation_energy_eV_per_atom": -0.023, "energy_above_hull_meV_per_atom": 10, "cohesive_energy_eV_per_atom": 3.82, "band_gap_eV": 0.0, "states_at_fermi_level_per_eV_per_atom": 0.32, "unenhanced_sommerfeld_coefficient_mJ_per_K2_per_mol_of_atoms": 0.76, "density_g_per_cm3": 11.67, "volume_Å3_per_atom": 12.9, "magnetic_order": "none", "formation_energy_with_spin_orbit_eV_per_atom": -0.033, "band_gap_with_spin_orbit_eV": 0.0, "states_at_fermi_level_with_spin_orbit_per_eV_per_atom": 0.32, "dimensions_of_bonding": 3, "is_polar": false, "nearest_neighbours_Å": {"Cu–Cu": 2.57, "Cu–Ge": 2.57, "Cu–Au": 2.63}, "neighbours": {"Cu1": "8 Cu at 2.57 Å and 4 Ge at 2.63 Å [cuboctahedron]", "Cu2, Cu3, Cu4 and Cu6": "8 Cu at 2.63 to 2.67 Å and 4 Au at 2.63 to 2.64 Å [cuboctahedron]", "Cu5": "8 Cu (2 at 2.57, 4 at 2.63 and 2 at 2.64 Å), 2 Ge at 2.57 Å and 2 Au at 2.67 Å [cuboctahedron]", "Au1 and Au2": "12 Cu at 2.63 to 2.67 Å [cuboctahedron]", "Ge": "12 Cu (8 at 2.57 and 4 at 2.63 Å) [cuboctahedron]"}, "shortest_distances_of_other_pairs_Å": {"Au–Ge": 3.69, "Au–Au": 3.72, "Ge–Ge": 3.72}, "lowest_mixture_of_other_formulas": [{"formula": "Cu3Au", "space_group": "Pm-3m", "share_of_atoms": 0.8, "formation_energy_eV_per_atom": -0.041, "structure_is_from": "the Materials Project"}, {"formula": "Cu", "share_of_atoms": 0.15}, {"formula": "Ge", "share_of_atoms": 0.05}], "energy_above_that_mixture_meV_per_atom": 10}, "structure": {"cell": {"a": 3.725, "c": 18.594}, "sites": [["Cu", "1a", 0, 0, 0], ["Cu", "2e", 0, 0.5, 0.5], ["Cu", "2g", 0, 0, 0.1956], ["Cu", "2g", 0, 0, 0.3989], ["Cu", "4i", 0, 0.5, 0.0953], ["Cu", "4i", 0, 0.5, 0.2983], ["Au", "2h", 0.5, 0.5, 0.1984], ["Au", "2h", 0.5, 0.5, 0.3993], ["Ge", "1c", 0.5, 0.5, 0]], "relaxed_in": "r²SCAN", "before_relaxation": {"source": "a calculated one from the Alexandria database", "space_group": "P4/mmm", "cell": {"a": 3.741, "c": 19.178}, "sites": [["Cu", "1a", 0, 0, 0], ["Cu", "2e", 0, 0.5, 0.5], ["Cu", "2g", 0, 0, 0.1956], ["Cu", "2g", 0, 0, 0.3993], ["Cu", "4i", 0, 0.5, 0.0958], ["Cu", "4i", 0, 0.5, 0.2982], ["Au", "2h", 0.5, 0.5, 0.1988], ["Au", "2h", 0.5, 0.5, 0.3993], ["Ge", "1c", 0.5, 0.5, 0]]}}, "notes_on_the_results": {"notes": ["The relaxed crystal is itself among the listed phases, one from Alexandria.", "No lower state came from starting with parallel spins."]}, "run_times": {"relaxation_and_ground_state": ["The learned potential PET-MAD, first guess at the structure, which DFT may not use (20 atoms): 18 s on 4 vCPUs (AMD EPYC).", "r²SCAN single point, 4 runs (20 atoms): from 20 s (36 k-points, spin-polarised) to 98 s (128 k-points, spin-polarised, light settings) on 4 vCPUs, summing to 3.2 min.", "r²SCAN single point (20 atoms, 900 k-points): 20 s on 16 vCPUs (AMD EPYC).", "r²SCAN relaxation, 2 runs (20 atoms): 12 s (144 k-points, 6 steps) and 83 s (900 k-points, 5 steps) on 16 vCPUs.", "r²SCAN single point with band energies (20 atoms, 256 k-points, bands at 100 k-points): 21 s on 16 vCPUs (AMD EPYC).", "r²SCAN single point with density of states (20 atoms, 98 k-points, 784-point k-mesh for the density of states): 66 s on 4 vCPUs (Intel Xeon 6975P-C).", "r²SCAN+SOC single point with density of states (20 atoms, 98 k-points, 784-point k-mesh for the density of states): 89 s on 16 vCPUs (AMD EPYC).", "Together these used 78 vCPU-minutes."]}}